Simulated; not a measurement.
{"formula": "InSe", "space_group": "C2/m", "property": "point defect", "of": {"defect": "interstitial H"}, "method": {"name": "HSE06 supercell at one k-point, with the atoms held where r²SCAN+rVV10 left them after a search in PBEsol, and corrected for its size", "program": "VASP 6.6.1, with our DFT code for the band gap and the permittivities, and pydefect 0.10.1 for the correction", "known_error": "Hydrogen's levels were 0.09 eV from measured ones on average in eight semiconductors."}, "notes": ["Charges from +1 to −1 were calculated, in a supercell of 48 atoms whose images lie 11.1 Å apart. There, at one mean-value k-point, away from Γ, VASP relaxed 13 defect structures with PBEsol, and then, with r²SCAN+rVV10, the best at each charge that the defect held. A relaxation stops, often at its first step in the second functional, once it is predicted to gain under 4 meV more in the first or 8 meV in the second, and that gain is counted. One that runs out of steps may have up to 50 meV left. The size correction (after Kumagai and Oba) uses a static permittivity of 11 to 20 by axis.", "Only the nearest neighbours are listed, so longer bonds may be left out.", "The remaining notes are on the crystal's structure and ground state.", "The gap in r²SCAN+rVV10 is typically 20 to 30% too narrow, by our tests."], "caution": "The crystal's structure or ground state is in some doubt; see the notes after the results.", "values": {"host_band_gap_eV": 1.58, "stable_charges": [1, -1], "transition_levels": [{"charges": "+1/-1", "above_valence_band_eV": 1.1, "below_conduction_band_eV": 0.47}]}, "structure": {"cell": {"a": 11.752, "b": 4.106, "c": 4.711, "beta": 110.35}, "sites": [["In", "4i", 0.1131, 0, 0.4644], ["Se", "4i", 0.3424, 0, 0.8506]], "relaxed_in": "r²SCAN+rVV10", "starting_structure": "a calculated one from the Materials Project"}, "ground_state": {"method": "r²SCAN+rVV10", "program": "our DFT code", "energy_above_hull_meV_per_atom": 14, "magnetic_order": "none"}, "notes_on_the_results": {"notes": ["VASP then ran HSE06 on two of the defect's structures and on the perfect cell, with the atoms held. Those are the states that were stable in r²SCAN or might become so, and the hybrid hasn't tested any other charge. The valence-band top is the perfect cell's highest level, moved by r²SCAN's step from its k-point to the true top, and the gap of 1.6 eV is HSE06's by our DFT code.", "As the Fermi level rises through the gap, the defect's charge goes from +1 to −1. (+1/−1) lies 1.10 eV above the valence-band top and 0.47 eV below the conduction-band bottom. It takes more than one electron at once (negative U), and there the charge 0 lies 0.46 eV higher by a hydrogen-like estimate.", "Counting from the valence-band top, the study from r²SCAN+rVV10's energies, in the same gap, has (+1/−1) at 0.95 eV.", "At a charge of +1, it has 1 Se at 1.53 Å, and one In atom has moved 0.8 Å away from it. At a charge of −1, it has 2 In at 1.91 Å.", "The remaining notes are on the crystal's structure and ground state.", "The crystal lies 14 meV per atom above another structure of this formula, one from the Materials Project in space group R3m."]}, "run_times": {"this_property": ["Our DFT code, r²SCAN single point, 2 runs (4 atoms): 6 s (100 k-points) and 10 s (360 k-points) on 4 vCPUs (AMD EPYC).", "Our DFT code, r²SCAN single point with band energies, 5 runs (4 atoms): from 6 s (100 k-points, bands at 11 k-points) to 10 s (100 k-points, bands at 156 k-points) on 4 vCPUs (AMD EPYC), summing to 38 s.", "Our DFT code, HSE06 single point with band energies (4 atoms, 147 k-points, bands at 8 k-points): 80 s on 16 vCPUs (AMD EPYC).", "Our DFT code, r²SCAN DFPT Γ-point phonons, permittivity and Born charges with their ground state (4 atoms, 147 k-points, 784-point k-mesh for the density and further k-points of its own for the field's response): 34 s on 16 vCPUs (AMD EPYC).", "pydefect, finite-size charge corrections, 15 runs: 2 to 3 s each on 4 vCPUs (AMD EPYC), summing to 33 s.", "Its runs, timed or not, include those on the perfect crystal, and the semilocal search for the defect's structures."]}}